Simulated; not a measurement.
{"formula": "MgP2O6", "space_group": "C2/c", "property": "lattice thermal conductivity", "of": {"temperature_K": 300}, "method": {"name": "the phonons' Boltzmann equation with three-phonon, four-phonon and isotope scattering, and wave-like tunnelling between branches, on forces from r²SCAN", "program": "The DFT code, phono3py 4.13 and FourPhonon 1.3, with our own scripts for the force constants", "known_error": "In our test of r²SCAN near 300 K on 44 crystals that are bonded in three dimensions, it lay typically 13% above single crystals' measured values and 50% above polycrystals', and one in ten was off by a factor of 2."}, "notes": ["The crystal is taken as perfectly ordered, and any mixing of its elements on one kind of site, as in a solid solution, would usually lower the conductivity, and greatly if their masses differ widely.", "The conductivity is a mean over directions, for the perfect lattice as it is at 0 K, whether or not that survives to this temperature.", "The force constants were fitted to the forces in 70 randomly displaced supercells, with Born charges found by perturbation theory with r²SCAN.", "The strongest bonds set the cubic forces' share, which says little of a loosely held atom.", "The carriers' medians are weighted by the heat that each mode carries, and that of the free path needn't be the product of the other two. These medians follow whichever modes still carry the heat, so more scattering can raise them.", "Branches are counted from the lowest at each wavevector.", "The phonons' mesh has 150 wavevectors, and a listed mode's share of the heat is that of all its equivalent wavevectors together. The modes nearest Γ also stand for the longer waves that the mesh misses, so their shares, and those of the lowest frequencies, depend on the mesh. The four-phonon rates are sampled at random, so the lifetime and share of a mode that is scattered mostly that way can be far off.", "Tunnelling between branches is in the conductivity, and is left out of the shares of the heat and of the medians.", "The grains' walls are taken to scatter every phonon. The values by axis within one grain have the bulk crystal's tunnelling.", "An element's sites are numbered in the order in which the structure lists them.", "Wavevectors q are in the reciprocal axes of the conventional cell.", "The remaining notes are on the crystal's structure and ground state.", "The gap in r²SCAN is typically 20 to 30% too narrow, by our tests."], "caution": "Some of these results are doubtful; see the notes after them.", "structure": {"cell": {"a": 11.749, "b": 8.261, "c": 9.982, "beta": 119.04}, "sites": [["Mg", "4c", 0.25, 0.25, 0], ["Mg", "4e", 0, 0.5526, 0.25], ["P", "8f", 0.0088, 0.2383, 0.4768], ["P", "8f", 0.1972, 0.0096, 0.6967], ["O", "8f", 0.0289, 0.3809, 0.4033], ["O", "8f", 0.0493, 0.2588, 0.9185], ["O", "8f", 0.0759, 0.1072, 0.1517], ["O", "8f", 0.1444, 0.146, 0.5665], ["O", "8f", 0.2016, 0.4191, 0.8246], ["O", "8f", 0.2333, 0.0795, 0.8474]], "relaxed_in": "r²SCAN", "starting_structure": "a calculated one from the Materials Project"}, "values": {"conductivity_W_per_m_K": 2.1, "conductivity_by_axis_W_per_m_K": {"a": 2.0, "b": 2.1, "c": 2.0}, "principal_conductivities_W_per_m_K": [1.9, 2.1, 2.2], "isotopically_pure_conductivity_W_per_m_K": 2.1, "conductivity_in_100_nm_grains_W_per_m_K": 1.9, "conductivity_by_axis_within_one_100_nm_grain_W_per_m_K": {"a": 1.8, "b": 1.9, "c": 1.7}, "frequency_below_which_heat_is_carried_in_100_nm_grains_cm-1": {"50%": 96, "90%": 334}, "percent_of_heat_by_the_lowest_three_branches_in_100_nm_grains": 48, "lattice_thermal_diffusivity_mm2_per_s": 0.95, "isochoric_heat_capacity_MJ_per_m3_K": 2.19, "heat_carriers": {"median_free_path_nm": 7.0, "median_speed_km_per_s": 2.5, "median_lifetime_ps": 3.1, "percent_of_heat_capacity_that_carries_half_the_heat": 1.8}, "frequency_below_which_heat_is_carried_cm-1": {"50%": 80, "90%": 311}, "percent_of_heat_by_frequency_cm-1": {"0 to 50": 24, "50 to 100": 32, "100 to 150": 16, "150 to 200": 8, "200 to 250": 5, "250 to 300": 4, "300 to 350": 3, "350 to 400": 2, "400 to 450": 1, "over 450": 5}, "percent_of_heat_by_branch": {"1": 16, "2": 30, "3": 7, "4": 2, "5": 2, "6": 3, "7 to 108": 40}, "modes_that_carry_the_most_heat": [{"branch": 2, "at": "q = (1/3, 0, −1/5)", "equivalent_wavevectors": 2, "frequency_cm-1": 40, "speed_km_per_s": 3.7, "lifetime_ps": 18, "percent_of_heat": 4.3}, {"branch": 3, "at": "q = (0, 0, 1/5)", "equivalent_wavevectors": 2, "frequency_cm-1": 47, "speed_km_per_s": 5.6, "lifetime_ps": 9.6, "percent_of_heat": 3.9}, {"branch": 1, "at": "q = (0, 0, 1/5)", "equivalent_wavevectors": 2, "frequency_cm-1": 30, "speed_km_per_s": 3.9, "lifetime_ps": 16, "percent_of_heat": 3.2}, {"branch": 2, "at": "q = (0, 1/5, 1/5)", "equivalent_wavevectors": 4, "frequency_cm-1": 44, "speed_km_per_s": 3.8, "lifetime_ps": 9.1, "percent_of_heat": 3.2}, {"branch": 2, "at": "q = (1/3, 0, 0)", "equivalent_wavevectors": 2, "frequency_cm-1": 44, "speed_km_per_s": 3.9, "lifetime_ps": 12, "percent_of_heat": 3.0}, {"branch": 2, "at": "q = (1/3, 1/5, 0)", "equivalent_wavevectors": 4, "frequency_cm-1": 52, "speed_km_per_s": 3.7, "lifetime_ps": 7.1, "percent_of_heat": 2.6}, {"branch": 2, "at": "q = (0, 1/5, 0)", "equivalent_wavevectors": 2, "frequency_cm-1": 39, "speed_km_per_s": 4.5, "lifetime_ps": 8.6, "percent_of_heat": 2.5}, {"branch": 2, "at": "q = (1/3, 1/5, −1/5)", "equivalent_wavevectors": 4, "frequency_cm-1": 50, "speed_km_per_s": 3.7, "lifetime_ps": 5.6, "percent_of_heat": 2.1}], "heat_capacity_weighted_anharmonic_linewidth_percent_of_frequency": 2.5, "cubic_forces_at_classical_thermal_displacements_percent_of_harmonic": 13, "four_phonon_percent_of_heat_carrying_phonons_scattering": 25, "tunnelling_percent_of_conductivity": 24}, "ground_state": {"method": "r²SCAN", "program": "dft", "energy_above_hull_meV_per_atom": 0, "magnetic_order": "none"}, "notes_on_the_results": {"notes": ["The direction of the lowest principal value lies 30° from a.", "The conductivity would be 63% higher without four-phonon scattering, and unchanged in the relaxation-time approximation. The rise without four-phonon scattering is more than those collisions' share suggests, partly since it rests on modes with little other scattering, which are sampled coarsely.", "Our own correction for the longest sound waves, which phono3py's mesh samples poorly, gives 10% of the conductivity.", "Tunnelling isn't calculated again for the mean values without four-phonon scattering, with one isotope of each element and in grains, but is held at 0.50 W/(m K).", "By the fitted force constants, the lowest optical mode at Γ is 81 cm⁻¹, with 91% of its kinetic energy on O (32% on O3 and 31% on O4); and the lowest mode of the waves that double the cell, at the zone-boundary point q = (1, 0, 0), is 60 cm⁻¹, with 89% of its kinetic energy on O (36% on O3 and 25% on O4).", "A separate calculation of its harmonic spectrum, by frozen waves, found no imaginary mode at its own wavevectors."]}, "run_times": {"this_property": ["Drawing of randomly displaced supercells: 5 s on 4 vCPUs (AMD EPYC).", "r²SCAN single point, 74 runs: from 6 s (144 atoms, 1 k-point) to 46 s (180 atoms, 4 k-points) on 16 vCPUs (AMD EPYC), summing to 26 min.", "r²SCAN DFPT permittivity and Born charges with their ground state (36 atoms, 30 k-points, further k-points of its own for the field's response): 28 s on 16 vCPUs (AMD EPYC).", "phono3py and FourPhonon, phonon Boltzmann transport with three-phonon scattering and randomly sampled four-phonon processes, after a fit of force constants to given forces (36 atoms, 150 three-phonon q-points): 13 min on 16 vCPUs (AMD EPYC).", "Together these used 10 vCPU-hours."]}}